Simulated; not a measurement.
{"material": "amorphous B₅₅La₃₆Si₉ oxynitride with 23% N", "family": "silicate glasses and oxynitrides", "design": {"base": "B", "second": "Si", "second_percent": 9, "third": "La", "third_percent": 36, "fourth": null, "fourth_percent": 0, "nitrogen": 23}, "nominal_atomic_percent": {"B": 23.05, "La": 15.09, "N": 13.36, "O": 44.72, "Si": 3.77}, "method": "One cell of this glass, which learned potentials quenched from the melt and DFT then relaxed. One cell's values scatter about the glass's. Springs kept the hot anions from pairing. So fast a quench leaves more disorder than a real glass has, and the composition may really crystallise or unmix. VASP then calculated the cells in r²SCAN+rVV10 at one k-point, without spin. A cell counts as relaxed if no force is over 0.15 eV/Å. A learned potential proposes how the ions follow a strain or a field, and directions in which it slides are pinned. That can leave one cell's modulus a fifth too high. The moduli are Voigt's averages, an upper bound. Neighbours are counted within 1.32 times the cation's usual distance to its three nearest anions, and their means are over the cations. The mean bond length averages each kind of bond's median. The formation energy is from the elements' crystals and molecules, whose runs had their own cutoff and k-meshes, with no correction. The electrons' responses are plain r²SCAN's. The spectrum is of independent electrons on a finer mesh, with the empty bands raised by HSE06's shift. Tauc's line is fitted where α is 30,000 to 200,000 per cm, and no gap is given where it ends well below the cells' lowest transitions. The index is at 633 nm, from ε∞ in a finite field, with that spectrum's dispersion.", "check_against_measurements": {"summary": "Against measurements on dense films and bulk glasses of oxides and oxynitrides, this method's mean error, and its root-mean-square error in a change, were: density 1% low and 5% (45 cases); Young's modulus 18% low and 21% (29 cases); index 1% high and 3% (34 cases); dielectric constant κ 3% low and 37% (76 cases); Tauc gap 13% low and 23% (31 cases, and 1 with no value). Over amorphous materials of all sorts, they were 1% high and 2% for 50 bond lengths, and 1% high and 13% for 53 coordination numbers. No formation energy or thermal conductivity was compared.", "properties": {"density": {"bar": "met", "least_change_taken_as_resolved": "12%"}, "Young's modulus": {"bar": "missed, with an error in a change of 21% (23% among films), against a bar of 11% and 64% for predicting no change", "least_change_taken_as_resolved": "26%"}, "refractive index": {"bar": "missed, with an error in a change of 4.1% among films, against a bar of 3.5% and 19% for predicting no change", "least_change_taken_as_resolved": "7%"}, "dielectric constant κ": {"bar": "missed, with an error in a change of 37% (45% among films), against a bar of 15% and 90% for predicting no change", "least_change_taken_as_resolved": "57%"}, "Tauc gap": {"bar": "missed, with an error in a change of 23%, against a bar of 9% and 39% for predicting no change", "least_change_taken_as_resolved": "26%"}, "mean bond length": {"bar": "missed, with an error in a change of 2.7% among films, against a bar of 2% and 22% for predicting no change", "least_change_taken_as_resolved": "4%"}, "mean coordination number": {"bar": "missed, with an error in a change of 13% (15% among films), against a bar of 10% and 69% for predicting no change", "least_change_taken_as_resolved": "17%"}}}, "atoms_in_the_cell": {"B": 23, "La": 14, "N": 13, "O": 44, "Si": 4}, "density_g_per_cm3": 4.202, "youngs_modulus_gpa": 78.081, "mean_coordination": 4.561, "mean_bond_length_angstrom": 2.047, "formation_energy_ev_per_atom": -2.652, "bulk_modulus_gpa": 72.749, "shear_modulus_gpa": 29.551, "failures": [], "structure_from_the_learned_potential": {"cubic_cell_side_angstrom": 10.85, "positions_angstrom": {"B": [[4.342, 6.942, 6.463], [6.223, 10.47, 10.422], [8.417, 0.792, 2.22], [9.455, 4.918, 9.376], [10.325, 7.209, 9.604], [8.768, 7.683, 7.425], [4.769, 9.386, 6.845], [1.013, 8.153, 0.683], [3.009, 3.624, 6.315], [1.024, 1.13, 8.808], [3.877, 7.073, 10.813], [7.721, 3.372, 1.939], [7.443, 1.561, 9.476], [2.038, 5.735, 6.445], [7.234, 4.155, 9.266], [9.105, 2.937, 8.272], [7.863, 5.981, 1.276], [5.827, 5.341, 4.174], [3.303, 10.095, 8.675], [5.836, 0.582, 5.825], [1.322, 4.02, 4.466], [7.758, 10.161, 3.875], [5.36, 0.342, 8.353]], "La": [[10.157, 2.347, 0.421], [2.795, 6.983, 3.462], [4.879, 4.667, 0.793], [0.131, 9.836, 3.513], [5.661, 3.644, 7.047], [1.672, 4.407, 9.332], [2.835, 0.353, 0.555], [10.444, 5.843, 2.394], [4.935, 2.511, 3.587], [5.94, 8.495, 1.669], [1.311, 8.256, 7.766], [6.411, 6.969, 8.995], [9.449, 9.824, 10.384], [9.263, 2.265, 4.894]], "N": [[8.53, 2.207, 2.355], [5.138, 8.233, 6.128], [7.659, 2.837, 8.762], [5.493, 10.651, 7.003], [2.973, 6.805, 6.12], [8.352, 4.64, 1.621], [8.093, 5.277, 9.211], [0.317, 8.124, 10.249], [9.55, 7.788, 8.497], [7.835, 7.654, 6.516], [10.048, 3.65, 9.114], [6.353, 0.656, 9.297], [2.011, 4.467, 5.658]], "O": [[10.36, 5.862, 9.92], [7.056, 9.356, 10.395], [10.761, 0.508, 9.279], [1.7, 1.958, 9.683], [5.2, 0.178, 4.644], [0.003, 4.151, 4.195], [4.092, 0.334, 8.916], [1.174, 5.91, 7.491], [2.286, 9.798, 9.448], [5.276, 10.554, 0.528], [6.288, 6.667, 4.295], [3.283, 3.844, 7.642], [6.355, 3.168, 1.813], [1.526, 0.972, 7.486], [3.94, 8.995, 3.415], [5.872, 4.399, 9.44], [3.481, 0.655, 2.884], [4.044, 6.993, 1.36], [8.622, 7.103, 1.584], [6.629, 6.317, 0.688], [8.32, 1.169, 10.422], [2.185, 3.519, 3.462], [3.627, 9.237, 7.636], [1.19, 9.413, 1.278], [4.754, 5.123, 3.341], [3.857, 2.779, 5.657], [0.58, 7.629, 3.827], [9.484, 0.048, 1.73], [4.649, 8.007, 10.196], [5.156, 6.031, 7.097], [0.99, 4.098, 1.107], [8.854, 10.593, 4.506], [1.127, 1.599, 1.79], [7.33, 10.814, 2.709], [9.404, 2.434, 7.079], [6.584, 1.688, 5.744], [0.477, 1.128, 4.935], [7.031, 9.019, 4.193], [6.398, 4.305, 4.837], [3.317, 6.005, 10.164], [3.383, 2.868, 1.288], [2.665, 10.603, 5.264], [0.501, 9.693, 6.185], [1.343, 7.011, 1.339]], "Si": [[1.265, 0.263, 6.042], [1.892, 3.02, 1.927], [6.661, 7.879, 5.344], [3.761, 10.461, 4.062]]}}, "structure_relaxed_by_dft": {"cubic_cell_side_angstrom": 10.805, "positions_angstrom": {"B": [[4.302, 6.872, 6.414], [6.194, 10.466, 10.379], [8.395, 0.717, 2.144], [9.401, 4.952, 9.36], [10.255, 7.223, 9.636], [8.735, 7.59, 7.407], [4.733, 9.316, 6.793], [1.052, 8.121, 0.692], [2.958, 3.521, 6.354], [1.045, 1.225, 8.729], [3.884, 7.089, 10.785], [7.67, 3.301, 1.946], [7.392, 1.597, 9.418], [2.017, 5.655, 6.443], [7.207, 4.158, 9.21], [9.104, 2.96, 8.225], [7.777, 5.906, 1.316], [5.774, 5.299, 4.15], [3.26, 10.032, 8.616], [5.853, 0.555, 5.794], [1.305, 3.962, 4.486], [7.776, 10.084, 3.841], [5.336, 0.328, 8.288]], "La": [[10.095, 2.372, 0.429], [2.776, 6.993, 3.404], [4.866, 4.626, 0.786], [0.238, 9.953, 3.374], [5.618, 3.595, 7.035], [1.672, 4.429, 9.344], [2.891, 0.345, 0.511], [10.372, 5.88, 2.407], [4.808, 2.517, 3.59], [5.997, 8.454, 1.69], [1.279, 8.218, 7.674], [6.315, 6.944, 8.943], [9.35, 9.896, 10.1], [9.197, 2.259, 4.868]], "N": [[8.49, 2.131, 2.337], [5.112, 8.155, 6.092], [7.646, 2.857, 8.699], [5.473, 10.571, 6.953], [2.938, 6.718, 6.071], [8.303, 4.572, 1.627], [8.039, 5.299, 9.146], [0.241, 8.181, 10.286], [9.517, 7.762, 8.478], [7.787, 7.518, 6.511], [10.017, 3.702, 9.072], [6.331, 0.675, 9.223], [1.965, 4.361, 5.702]], "O": [[10.273, 5.883, 9.986], [7.008, 9.333, 10.317], [10.681, 0.658, 9.137], [1.718, 2.004, 9.656], [5.206, 0.19, 4.602], [0.001, 4.175, 4.158], [4.078, 0.291, 8.879], [1.165, 5.869, 7.504], [2.192, 9.791, 9.346], [5.294, 10.576, 0.57], [6.27, 6.614, 4.246], [3.255, 3.796, 7.672], [6.294, 3.114, 1.85], [1.587, 1.072, 7.426], [4.016, 8.933, 3.409], [5.839, 4.354, 9.413], [3.42, 0.621, 2.877], [4.053, 6.948, 1.366], [8.457, 7.046, 1.748], [6.587, 6.257, 0.651], [8.237, 1.227, 10.41], [2.178, 3.426, 3.5], [3.599, 9.154, 7.602], [1.438, 9.326, 1.305], [4.694, 5.084, 3.319], [3.814, 2.659, 5.714], [0.593, 7.72, 3.735], [9.46, 10.802, 1.597], [4.607, 8.087, 10.206], [5.114, 5.963, 7.072], [0.964, 4.073, 1.168], [8.871, 10.584, 4.428], [1.098, 1.541, 1.791], [7.339, 10.65, 2.635], [9.404, 2.45, 7.034], [6.614, 1.659, 5.738], [0.521, 1.188, 4.888], [7.056, 8.959, 4.223], [6.322, 4.26, 4.835], [3.376, 6.019, 10.083], [3.354, 2.848, 1.295], [2.658, 10.505, 5.237], [0.469, 9.738, 6.226], [1.351, 6.925, 1.286]], "Si": [[1.28, 0.316, 6.014], [1.863, 2.964, 1.957], [6.638, 7.801, 5.326], [3.776, 10.393, 4.046]]}}, "run_times": ["melt and quench on the learned potential PET-MAD-S 1.6 (with VASP's single points, to correct its pressure), 6 runs (98 to 102 atoms): 3,812 to 7,224 s each on 4 vCPUs (AMD EPYC, Intel Xeon).", "r²SCAN+rVV10 relaxation in VASP, 6 runs (98 to 102 atoms): 283 to 972 s each on 16 vCPUs (AMD EPYC, Intel Xeon).", "r²SCAN response to a field in VASP, 4 runs (98 to 102 atoms): 853 to 4,982 s each on 16 vCPUs (AMD EPYC, Intel Xeon).", "r²SCAN+rVV10 force constants in VASP, 4 runs (98 to 102 atoms): 808 to 1,060 s each on 16 vCPUs (AMD EPYC).", "r²SCAN+rVV10 elastic constants in VASP, 6 runs (98 to 102 atoms): 1,021 to 2,117 s each on 16 vCPUs (AMD EPYC, Intel Xeon).", "HSE06 levels in VASP, 4 runs (98 to 102 atoms): 138 to 253 s each on 16 vCPUs (AMD EPYC, Intel Xeon).", "r²SCAN optical spectrum in VASP, 4 runs (98 to 102 atoms): 511 to 1,601 s each on 16 vCPUs (AMD EPYC, Intel Xeon)."]}